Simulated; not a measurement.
{"formula": "Sc6AsP5", "space_group": "C2/m", "property": "relaxed structure and formation energy", "method": {"name": "r²SCAN", "program": "dft", "known_error": "On compounds other than oxides and halides in our tests, it missed measured formation enthalpies by 0.06 eV per atom and volumes by 1.6% on average. Its competing phases and elements may have used any of our builds. Put on one zero, their energies agreed within 0.13 meV per atom in nine of ten, but about one magnetic run in fifty ended in another state."}, "notes": ["A learned potential took the relaxation's first steps, and DFT finished it. No distortion of lower symmetry was looked for, except any that an order of spins or orbitals brings, so the crystal may be unstable against one.", "The hull is built from a list of measured and predicted phases of these elements, in the same method. Most of those were relaxed by a learned potential and then loosely by DFT, which in a few left the potential's cell as it was.", "In our tests the cohesive energies of 22 transition metals missed by 0.4 eV per atom on average, and a compound carries its elements' errors in proportion.", "The states at the Fermi level are averaged over about 0.1 eV.", "A label such as Sc1 counts that element's sites, in the structure's order.", "The formation energy is relative to hcp Sc (ferromagnetic in r²SCAN, unlike the real metal; the moments lower that metal by about 40 meV per Sc atom), black As (not its usual form) and black P (measured enthalpies usually start from red P or else from white P, which lies higher).", "Our list of phases has no other structure of this formula, so none was compared."], "values": {"formation_energy_eV_per_atom": -1.673, "energy_above_hull_meV_per_atom": 3, "cohesive_energy_eV_per_atom": 5.34, "band_gap_eV": 0.0, "states_at_fermi_level_per_eV_per_atom": 0.11, "unenhanced_sommerfeld_coefficient_mJ_per_K2_per_mol_of_atoms": 0.25, "density_g_per_cm3": 3.62, "volume_Å3_per_atom": 19.07, "magnetic_order": "none", "dimensions_of_bonding": 3, "is_polar": false, "nearest_neighbours_Å": {"Sc–P": 2.64, "Sc–As": 2.71}, "neighbours": {"Sc1": "5 P (1 at 2.64 and 4 at 2.67 Å) and 1 As at 2.71 Å [ScP₅As octahedron]", "Sc2": "5 P (1 at 2.65, 3 at 2.67 and 1 at 2.68 Å) and 1 As at 2.71 Å [ScP₅As octahedron]", "As": "6 Sc at 2.71 Å", "P1": "6 Sc (2 at 2.64 and 4 at 2.67 Å)", "P2": "6 Sc at 2.67 Å", "P3": "6 Sc (2 at 2.65, 2 at 2.67 and 2 at 2.68 Å)"}, "shortest_distances_of_other_pairs_Å": {"Sc–Sc": 3.73}, "lowest_mixture_of_other_formulas": [{"formula": "ScP", "space_group": "Fm-3m", "share_of_atoms": 0.833, "formation_energy_eV_per_atom": -1.693, "structure_is_from": "the Materials Project"}, {"formula": "ScAs", "space_group": "Fm-3m", "share_of_atoms": 0.167, "formation_energy_eV_per_atom": -1.593, "structure_is_from": "the Materials Project"}], "energy_above_that_mixture_meV_per_atom": 3}, "structure": {"cell": {"a": 6.545, "b": 11.336, "c": 6.545, "beta": 109.49}, "sites": [["Sc", "4i", 0.254, 0, 0.7479], ["Sc", "8j", 0.2468, 0.331, 0.7474], ["As", "2a", 0, 0, 0], ["P", "2d", 0, 0.5, 0.5], ["P", "4g", 0, 0.3332, 0], ["P", "4h", 0, 0.1656, 0.5]], "relaxed_in": "r²SCAN", "before_relaxation": {"source": "a calculated one from the Alexandria database", "space_group": "C2/m", "cell": {"a": 6.544, "b": 11.332, "c": 6.539, "beta": 109.48}, "sites": [["Sc", "4i", 0.2547, 0, 0.7478], ["Sc", "8j", 0.2463, 0.3307, 0.7469], ["As", "2a", 0, 0, 0], ["P", "2d", 0, 0.5, 0.5], ["P", "4g", 0, 0.3332, 0], ["P", "4h", 0, 0.1653, 0.5]]}}, "notes_on_the_results": {"notes": ["Through its 1 As and 5 P, each Sc shares edges with 12 Sc, and corners with 6 Sc (Sc–P/As–Sc 178 to 180°).", "The relaxed crystal is itself among the listed phases, one from Alexandria.", "No lower state came from starting with parallel spins."]}, "run_times": {"relaxation_and_ground_state": ["The learned potential PET-MAD, first guess at the structure, which DFT may not use (12 atoms): 12 s on 4 vCPUs (AMD EPYC).", "r²SCAN single point, 2 runs (12 atoms): 13 s (135 k-points, light settings) and 16 s (36 k-points, spin-polarised) on 4 vCPUs (AMD EPYC).", "r²SCAN single point, 3 runs (12 atoms): from 8 s (135 k-points, spin-polarised, light settings) to 11 s (448 k-points) on 16 vCPUs (AMD EPYC), summing to 28 s.", "r²SCAN relaxation (12 atoms, 192 k-points, 4 steps): 9 s on 16 vCPUs (AMD EPYC).", "r²SCAN single point with band energies (12 atoms, 6×6×6 k-mesh, bands at 282 k-points): 14 s on 16 vCPUs (AMD EPYC).", "Together these used 16 vCPU-minutes."]}}